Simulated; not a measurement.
{"formula": "C16H20O2S", "space_group": "P-1", "property": "refractive index and optical absorption", "method": {"name": "r²SCAN+rVV10 by independent particles, moved to HSE06's gap, without excitons, local fields, phonons or spin–orbit coupling", "program": "dft", "known_error": "In our tests on three crystals of molecules or rare-gas atoms the refractive index was 6 to 9% too high, partly because their relaxed cells are denser than the measured ones."}, "notes": ["Local fields, which are strong in a molecule or a molecular ion, would lower the index most along its bonds, and can halve the birefringence, though they hardly changed a carbonate's.", "The onsets rest on HSE06's gap, which is too narrow in such crystals, and leave out excitons, which lower a real edge and so take back much of that error, or reverse it. In our two tests, that gap lay 0.3 and 0.4 eV above the measured edge of absorption.", "Coordinates of k are in the reciprocal axes of the conventional cell.", "The remaining notes are on the crystal's structure and ground state.", "In a crystal of molecules, the gap in r²SCAN+rVV10 was typically 35 to 45% narrower than by G₀W₀ in our tests."], "values": {"refractive_index_at_long_wavelengths": 1.72, "electronic_permittivity": 2.97, "refractive_index_at_589_nm": 1.75, "refractive_index_at_589_nm_by_polarisation": {"at 35° from c": 1.61, "at 36° from a": 1.77, "at 53° from b": 1.88}, "birefringence_at_long_wavelengths": 0.236, "birefringence_at_589_nm": 0.265, "abbe_number": 33, "onset_of_direct_absorption_at_1_per_μm_eV": 4.85, "onset_above_band_gap_eV": 0.03, "onset_of_direct_absorption_at_10_per_μm_eV": 5.43, "direct_absorption_at_589_nm_per_μm": 0, "efficiency_of_an_ideal_solar_cell_0.5_μm_thick_by_direct_absorption_percent": 0.0}, "structure": {"cell": {"a": 6.122, "b": 10.704, "c": 10.852, "alpha": 79.26, "beta": 81.47, "gamma": 78}, "sites": [["C", "2i", 0.0144, 0.3513, 0.1286], ["C", "2i", 0.0489, 0.768, 0.8253], ["C", "2i", 0.0204, 0.0073, 0.3045], ["C", "2i", 0.0907, 0.3599, 0.6629], ["C", "2i", 0.0776, 0.1404, 0.2579], ["C", "2i", 0.2045, 0.3798, 0.1651], ["C", "2i", 0.2078, 0.4745, 0.6181], ["C", "2i", 0.2077, 0.9078, 0.2515], ["C", "2i", 0.2304, 0.9162, 0.1107], ["C", "2i", 0.2661, 0.1702, 0.2959], ["C", "2i", 0.329, 0.2891, 0.2501], ["C", "2i", 0.318, 0.8062, 0.4682], ["C", "2i", 0.3488, 0.8249, 0.3262], ["C", "2i", 0.3839, 0.2091, 0.8707], ["C", "2i", 0.4096, 0.8101, 0.0612], ["C", "2i", 0.4407, 0.2547, 0.7306], ["H", "2i", 0.0269, 0.6475, 0.4004], ["H", "2i", 0.0015, 0.3631, 0.7579], ["H", "2i", 0.013, 0.9896, 0.4078], ["H", "2i", 0.0872, 0.5778, 0.9351], ["H", "2i", 0.0662, 0.9154, 0.0827], ["H", "2i", 0.105, 0.5639, 0.6441], ["H", "2i", 0.1959, 0.791, 0.8539], ["H", "2i", 0.2187, 0.0828, 0.7031], ["H", "2i", 0.1415, 0.8124, 0.5063], ["H", "2i", 0.2565, 0.4719, 0.1287], ["H", "2i", 0.2585, 0.4862, 0.5165], ["H", "2i", 0.2692, 1.0114, 0.0674], ["H", "2i", 0.2448, 0.277, 0.9102], ["H", "2i", 0.33, 0.1159, 0.8796], ["H", "2i", 0.3469, 0.7188, 0.0763], ["H", "2i", 0.3841, 0.8768, 0.5061], ["H", "2i", 0.368, 0.0986, 0.359], ["H", "2i", 0.4527, 0.8354, 0.9595], ["H", "2i", 0.4772, 0.3107, 0.2792], ["H", "2i", 0.408, 0.7108, 0.5058], ["O", "2i", 0.1925, 0.9947, 0.7308], ["O", "2i", 0.2631, 0.2475, 0.6617], ["S", "2i", 0.4566, 0.4322, 0.7012]], "relaxed_in": "r²SCAN+rVV10", "starting_structure": "a measured one from the Crystallography Open Database"}, "ground_state": {"method": "r²SCAN+rVV10", "program": "dft", "energy_above_hull_meV_per_atom": 152, "magnetic_order": "none"}, "notes_on_the_results": {"notes": ["Every transition is moved up by 0.97 eV, which makes the least direct gap 4.85 eV, as in HSE06. The band gap in HSE06 is 4.82 eV, and without phonons nothing is absorbed between the two.", "The transition across r²SCAN+rVV10's least direct gap, at a point near k = (0.04, 0.13, 0.53), is weak: its Kane energy 2|p|²/m is 0.05 eV, as a mean over polarisations. The first transition at that point whose mean Kane energy is 1 eV or more lies 0.67 eV higher.", "Some polarisation reaches 1 per μm at 4.85 eV, and at 5.39 eV all of them do, a spread of 0.55 eV. The first polarisation lies at 45° from b and the last at 33° from a, 69° apart.", "Up to 12 eV, the mean ε₂, smoothed by 0.1 eV, has a peak of 3.7 at 6.1 eV.", "The remaining notes are on the crystal's structure and ground state.", "Its volume ends 7% smaller than in the measured structure from which it began. The calculation leaves out thermal and zero-point expansion."]}, "run_times": {"this_property": ["HSE06 single point with band energies (78 atoms, 12 k-points, bands at 9 k-points): 31 s on 32 vCPUs (Intel Xeon).", "r²SCAN+rVV10 single point with independent-particle optics (78 atoms, 32 k-points, 276 bands, k·p interpolation between the k-points): 2.0 min on 16 vCPUs (Intel Xeon).", "r²SCAN+rVV10 single point with independent-particle optics (78 atoms, 32 k-points, 1 k-point for the optics, 113 empty bands): 23 s on 16 vCPUs (AMD EPYC).", "Together these used 55 vCPU-minutes."]}}